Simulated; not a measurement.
{"formula": "Sc2W4Zn3C3", "space_group": "C2/c", "property": "Bader charges", "method": {"name": "r²SCAN, with Bader's analysis of the density", "program": "our DFT code", "known_error": "In our tests on over 100 crystals, our DFT code's and VASP's mean charges of an element differed by 0.01 e in the median, and by about 0.3 e at most, in perchlorates, where our DFT code's match a calculation with all the electrons."}, "notes": ["A Bader charge is not an oxidation state: in a salt it's usually smaller, and in an alloy it also counts how the atoms share the space.", "Our own script averages the atoms' charges, and gives any maximum of the density on a bond between two like atoms of a non-metal or metalloid to those atoms.", "Electrons between the atoms, as in an electride, count as an atom's unless the density has a maximum there.", "The values leave out spin–orbit coupling."], "values": {"mean_charges_e": {"Sc": 1.6, "W": 0.82, "Zn": -0.43, "C": -1.72}, "mean_basin_volumes_Å3": {"Sc": 10.8, "W": 15.5, "Zn": 17.1, "C": 10.5}}, "structure": {"cell": {"a": 9.232, "b": 5.337, "c": 13.885, "beta": 103.58}, "sites": [["Sc", "8f", 0.0419, 0.0803, 0.8909], ["W", "8f", 0.1115, 0.4055, 0.0812], ["W", "8f", 0.2272, 0.4218, 0.4189], ["Zn", "4e", 0, 0.4317, 0.25], ["Zn", "8f", 0.2428, 0.1555, 0.2519], ["C", "4c", 0.25, 0.25, 0], ["C", "8f", 0.0842, 0.2523, 0.5001]], "relaxed_in": "r²SCAN", "starting_structure": "a calculated one from the Open Quantum Materials Database"}, "ground_state": {"method": "r²SCAN", "program": "our DFT code", "energy_above_hull_meV_per_atom": 27, "magnetic_order": "none"}, "run_times": {"this_property": ["Our DFT code, r²SCAN single point with Bader charges (24 atoms, 300 k-points): 51 s on 16 vCPUs (AMD EPYC)."]}}